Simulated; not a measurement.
{"formula": "Y2O3", "space_group": "Ia-3", "property": "relaxed structure and ground state", "method": {"name": "LAK", "program": "VASP 6.6.1", "in_general": "The crystal is relaxed with density functional theory in VASP, a plane-wave PAW code, using LAK, a meta-GGA functional, with spin. DFT starts from a learned potential's guess (PET-MAD or PET-OMat) where that lies near the starting structure, and from the starting structure too where the guess goes far. A few collinear magnetic orders are tried wherever a moment survives, and the relaxation keeps the starting symmetry unless such an order lowers it. All this is at 0 K, for perfectly ordered crystals, without zero-point energy, spin–orbit coupling, a Hubbard U or long-range dispersion forces. VASP gives the energies, forces and stresses, and our own optimiser moves the atoms and the cell, with the stress corrected for the finite cutoff."}, "structure": {"cell": {"a": 10.699}, "sites": [["Y", "8a", 0, 0, 0], ["Y", "24d", 0.2817, 0, 0.25], ["O", "48e", 0.0983, 0.141, 0.6298]], "relaxed_in": "LAK", "starting_structure": "a measured one from the Crystallography Open Database", "before_relaxation": {"space_group": "Ia-3", "cell": {"a": 10.604}, "sites": [["Y", "8a", 0, 0, 0], ["Y", "24d", 0.2824, 0, 0.25], ["O", "48e", 0.0985, 0.1405, 0.6306]]}}, "values": {"volume_Å3_per_atom": 15.31, "density_g_per_cm3": 4.9, "formation_energy_eV_per_atom": -3.852, "band_gap_eV": 4.6, "least_direct_gap_eV": 4.63, "magnetic_order": "none"}, "measured": ["Measured at 295 K: a = 10.604 Å (Ferreira et al., Journal of Synchrotron Radiation, 2005; COD 1513300). The relaxed volume is 2.7% larger. In the measured cell, the relaxed fractional coordinates put every atom within 0.01 Å of its measured place."], "notes_on_the_results": {"notes": ["Relaxed Y₂O₃: space group Ia-3, 40 atoms in the primitive cell, 15.31 Å³ per atom, 4.90 g/cm³", "Neighbours: Y1 has 6 O at 2.30 Å [YO₆ octahedron, angles 80 to 100°]. Y2 has 6 O (2 at 2.26, 2 at 2.29 and 2 at 2.36 Å). O has 4 Y at 2.26 to 2.36 Å. The shortest Y–Y distance is 3.55 Å.", "Formation energy: −3.852 eV per atom, from hcp Y (space group P6_3/mmc, ferromagnetic in LAK, unlike the real metal) and O₂ molecules.", "Magnetism: no moments survive from a start with parallel spins.", "Band gap (LAK): 4.60 eV, indirect, from a point near k = (0.53, 0, 0) to Γ. The least direct gap is 4.63 eV, at Γ. Here k is in the reciprocal axes of the conventional cell."]}, "run_times": {"this_calculation": ["The learned potential PET-MAD, first guess at the structure, which DFT may not use (40 atoms): 13 s on 4 vCPUs (AMD EPYC).", "VASP, LAK single point (40 atoms, 2×2×2 k-mesh, spin-polarised, light settings): 15 min on 4 vCPUs (AMD EPYC).", "VASP, LAK single point (40 atoms, 32 k-points): 26 min on 16 vCPUs (Intel Xeon).", "The learned potential PET-OMat, finite-difference Hessian to precondition DFT's relaxation (40 atoms): 10 s on 4 vCPUs (Intel Xeon).", "VASP, LAK relaxation (40 atoms, 2×2×2 k-mesh, 3 steps): 7.2 min on 16 vCPUs (Intel Xeon).", "VASP, LAK single point with band energies (40 atoms, 3×3×3 k-mesh, bands at 57 k-points): 32 min on 16 vCPUs (AMD EPYC).", "Together these used 18 vCPU-hours."]}}